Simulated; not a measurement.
{"property": "migration barrier of a dopant or an impurity", "host": "Si2N2O", "host_structure": "orthorhombic", "guest": "Cl", "defect": "interstitial Cl", "charge": -1, "unpaired_electrons": 0, "choice_of_charge": "A rough first look in r²SCAN tried the charges +1 and −1. This one was taken as the lowest of those over part of the gap. It needn't be the stable one at a given Fermi level.", "definition": "The highest point of the lowest path that was found on which the guest can travel without end in at least one direction, counted from the defect's lowest form (a form is a relaxed local minimum), at a fixed charge and spin. As for diffusion in equilibrium, the path needn't pass through that form, though a guest that starts there has to get out of it first. The guest may take a host atom's site while that atom stays beside it (within 3.3 Å for the lowest form, unless the path has a lower one, and about 4.7 Å on the way, or 0.3 Å more in the larger cell). It leaves out the energy to form the defect, and any trapping at others.", "method": "Plane-wave PAW DFT in our DFT code, on the host's r²SCAN lattice, with the supercell fixed and all atoms free. Forms were relaxed from many starts and joined by climbing-image elastic bands, in r²SCAN at 420 eV, in 80 sites with one mean-value k-point. The search then went on from its low forms and hops in 240 sites with the Γ point. In all it took 89 relaxations and 35 bands in r²SCAN. r²SCAN's barrier is from single points on the deciding structures, at 520 eV with one mean-value k-point. HSE06's adds to each of those the change from r²SCAN to HSE06 in the 80-site cell, where both relaxed the forms and the bands. HSE06 had no search of its own. The barrier has no spin polarisation. Single points at 420 eV, with the searches' k-points, then tested the lowest form and the highest saddle against r²SCAN's triplet and, if that lay under 2.5 eV above, against a start with opposite spins. Warnings about magnetism can come from those. A charged cell has a uniform background, and no correction, which would nearly cancel in a barrier. There is no zero-point, thermal, spin–orbit or added dispersion term.", "known_errors": "Against measured barriers of interstitials, r²SCAN missed 13 in covalent semiconductors, mostly silicon, by 0.11 eV on average (at worst 0.75 too low); 5 of H, Li and He in TiO₂, SnO₂ and In₂O₃ by 0.42 eV on average (at worst 1.15 too low); and 10 loosely measured ones, most in nitrides, by 0.43 eV on average (at worst 1.15 too low). HSE06 did about as well. None was of a halogen or in HfO₂, ZrO₂ or Al₂O₃, and a measured barrier can include trapping or be along a harder direction. The search can miss a lower form or path. A second one, with other random starts and twice the effort, moved 3 of 97 barriers by over 0.1 eV. VASP, on the same structures, came within 0.02 eV of 18 r²SCAN barriers of closed-shell defects in hosts with a gap, on average, and 0.11 at worst.", "migration_barrier_eV": {"r2SCAN": 0.61, "HSE06": 0.58}, "r2SCAN_barrier_is_for_travel": "along [0 0 1]", "directions": {"about": "These are r²SCAN's as relaxed, and those by extent count from form A. Directions and planes are in the conventional cell, and stand for their equivalents, which together may span more dimensions than one path does. All but the lowest had a lighter search, and so are upper bounds.", "r2SCAN_barriers_by_extent_of_travel_eV": {"along [0 0 1]": 0.61}}, "path": {"about": "Structures and energies here are r²SCAN's as relaxed, before the final single points, and energies count from form A. A letter stands for all of a form's copies by symmetry, and a hop may be taken either way. Up to five of the lowest forms are listed, with those on the path. Other atoms than those named may lie well off their sites.", "forms": {"A": {"r2SCAN_energy_eV": 0.0, "is": "Cl between the sites. Nearest to the guest are 2 O at 2.64 to 2.68 Å, 6 N at 2.86 to 2.98 Å, 4 Si at 2.88 to 2.90 Å, 1 O at 3.11 Å and 2 Si at 3.12 Å."}, "B": {"r2SCAN_energy_eV": 3.83, "is": "Cl between the sites, with a displaced O atom 2.5 Å from it. Nearest to the guest are 1 Si at 2.09 Å, 1 O at 2.45 Å and 1 Si at 2.45 Å."}}, "hops": [{"hop": 1, "between": ["A", "A"], "largest_moves": "Cl by 2.6 Å", "r2SCAN_energies_along_it_eV": [0.0, 0.28, 0.61, 0.39, 0.17, 0.05, 0.0], "is_the_highest": true}], "a_sequence_of_hops_that_repeats": [1], "at_the_highest_saddle": "Nearest to the guest are 2 O at 2.60 to 2.64 Å, 2 Si at 2.69 Å, 4 N at 2.75 to 2.85 Å and at least 4 Si at 3.01 to 3.02 Å."}, "r2SCAN_as_relaxed_by_sites_in_the_supercell_eV": {"80": 0.65, "240": 0.61, "80, for the larger cell's form and saddle": 0.65}, "structures": {"about": "The cells are the host's r²SCAN ones. The atoms are those within 4.5 Å of the guest, in Å from it, as r²SCAN relaxed them. The saddle needn't lie beside the lowest form.", "space_group": "Cmc2_1 (36)", "conventional_cell_ang": [[8.884, 0.0, 0.0], [0.0, 5.501, 0.0], [0.0, 0.0, 4.856]], "supercell_ang": [[8.884, 11.003, 0.0], [8.884, -11.003, 0.0], [8.884, 0.0, -14.568]], "lowest_form": ["Cl 0.00 0.00 0.00", "O 0.00 2.56 -0.62", "O 0.00 -1.19 2.41", "N -2.10 -1.65 -1.02", "N 2.10 -1.65 -1.02", "Si -2.85 -0.34 -0.20", "Si 2.85 -0.34 -0.20", "Si 1.57 2.43 -0.23", "Si -1.57 2.43 -0.23", "N 2.53 1.19 -0.96", "N -2.53 1.19 -0.96", "N -2.56 -0.23 1.51", "N 2.56 -0.23 1.51", "O 0.00 -1.17 -2.88", "Si -1.58 -1.44 2.27", "Si 1.58 -1.44 2.27", "O 0.00 -3.34 -0.48", "Si -1.58 -1.45 -2.64", "Si 1.58 -1.45 -2.64", "Si -1.58 -3.07 -0.22", "Si 1.58 -3.07 -0.22", "N 1.92 2.54 1.46", "N -1.92 2.54 1.46", "N -1.92 -2.94 1.47", "N 1.92 -2.94 1.47", "Si 2.86 1.30 2.22", "Si -2.86 1.30 2.22", "Si 2.87 1.32 -2.63", "Si -2.87 1.32 -2.63", "N -2.48 -0.18 -3.40", "N 2.48 -0.18 -3.40"], "highest_saddle": ["Cl 0.00 0.00 0.00", "O 0.00 -2.52 0.63", "O 0.00 1.49 -2.18", "Si 1.54 1.49 -1.63", "Si -1.54 1.49 -1.63", "N 2.14 1.72 -0.01", "N -2.14 1.72 -0.01", "N 2.59 -1.19 0.08", "N -2.59 -1.19 0.08", "Si 1.60 -2.42 0.80", "Si -1.60 -2.42 0.80", "Si 2.89 0.38 0.78", "Si -2.89 0.38 0.78", "O 0.00 1.16 3.05", "O 0.00 3.35 0.53", "N 2.46 0.22 -2.37", "N -2.46 0.22 -2.37", "N 2.50 0.25 2.47", "N -2.50 0.25 2.47", "Si 2.87 -1.28 -1.61", "Si -2.87 -1.28 -1.61", "Si 1.59 3.12 0.78", "Si -1.59 3.12 0.78", "Si 1.57 1.48 3.23", "Si -1.57 1.48 3.23", "N 1.94 -2.53 -2.37", "N -1.94 -2.53 -2.37", "N 1.95 -2.52 2.49", "N -1.96 -2.52 2.49", "N 2.01 3.00 -2.40", "N -2.01 3.00 -2.40", "N 1.93 2.99 2.47", "N -1.93 2.99 2.47", "N 2.05 -3.90 0.03", "N -2.05 -3.90 0.03", "Si 2.87 -1.27 3.22", "Si -2.87 -1.27 3.22"]}, "warnings_in_any_run_including_those_set_aside": {"cutoff_below_recommended": "The cutoff of 420 eV is below the recommended 500 eV.", "neb_end_point": "The last end point is at least 3.687 eV higher than another geometry on the same side of the energy maximum, so the barrier from this end point is underestimated."}, "run_times": ["a first look at one charge, with several r²SCAN relaxations side by side, in our DFT code (81 atoms): 131 s on 16 vCPUs (AMD EPYC).", "a stretch of the search, which is many r²SCAN relaxations and elastic bands, in our DFT code, 2 runs (81 to 241 atoms): 1,820 to 2,744 s each on 16 vCPUs (AMD EPYC).", "r²SCAN single point, in our DFT code, 2 runs (81 atoms): 14 to 17 s each on 16 vCPUs (AMD EPYC).", "r²SCAN single point, at the higher cutoff and on the finer mesh, in our DFT code, 2 runs (241 atoms): 39 to 44 s each on 16 vCPUs (AMD EPYC).", "relaxations in r²SCAN and then in HSE06, in our DFT code (81 atoms): 46 s on 16 vCPUs (AMD EPYC).", "elastic bands in r²SCAN and then in HSE06, with their ends' relaxations, in our DFT code (81 atoms): 194 s on 16 vCPUs (AMD EPYC).", "HSE06 single point, in our DFT code (81 atoms): 38 s on 16 vCPUs (AMD EPYC).", "r²SCAN single points that test a closed shell against spin-polarised states, in our DFT code, 3 runs (81 to 241 atoms): 36 to 105 s each on 16 vCPUs (AMD EPYC)."]}